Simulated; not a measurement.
{"molecule": "BClI2", "what": "The cross section and rate for the ionisation of chlorodiiodoborane by electrons, with its polarisability, in the gas", "formula": "BClI2", "about": "Each species is calculated as one molecule in vacuum, in its lowest form found. Molecules are chosen to fill series, and some have never been made.", "series": ["The ions of MClI2, in the gas", "The ions of BI2X, in the gas", "The ions of BClX2, in the gas", "The ions of BCl₃₋ₙIₙ, in the gas", "The ions of BClIₙ, in the gas"], "method": {"structure": "The lowest form found of the neutral, a singlet, from starts that the learned potential OrbMol-v2 proposed. It was relaxed in ωB97X-D3(BJ), in PySCF.", "cross_section": "The binary-encounter-Bethe (BEB) model of Kim and Rudd (Phys. Rev. A 50, 3954), a formula with no fitted constant, on the binding and kinetic energies of Hartree–Fock orbitals from PySCF 2.15.1. Those are in def2-TZVP. The level with the largest share (92%) of the orbital that ωB97X-D3(BJ)'s ion lacks is moved to ωB97M-V's vertical ionisation energy, as is any that lies above that, and the others keep Hartree–Fock's energies, which are often too deep. The rates depend strongly on those levels, so they're rougher than the peak. It's the total over all the ions that a collision gives, but leaves out excitation followed by autoionisation. Orbitals of like energies are listed together. Atoms beyond Ne have that basis uncontracted, and SBKJC core potentials, after Huo and Kim (Chem. Phys. Lett. 319, 576). Ionisation from those cores is left out.", "on_G₀W₀'s_levels": "The same sum, on ωB97X-D3(BJ)'s orbitals in that basis, with their binding energies from PySCF's G₀W₀ (density-fitted, by analytic continuation), and with no level moved. Each estimates a band of the photoelectron spectrum, without spin–orbit coupling, though beyond about 20 eV a real band often breaks up into satellites. Levels that DFT puts deeper than 40 eV only keep DFT's energies, and are marked so. A level's make-up is Löwdin's, in the free atoms' orbitals.", "dipole_and_polarisability": "ωB97M-V without its VV10 term, in PySCF, with all electrons in x2c-TZVPPall and diffuse functions. The polarisability is the electronic part alone, from the dipole in small static fields."}, "checks_against_measurements": ["On 13 measured peak cross sections of main-group molecules (etchants, CO2 and halides of Si, Ga, Ge and Sn), BEB on Hartree–Fock's levels is off by a mean of 1.54 Å² (20.6%), and it misses the limits that were set beforehand (20% in values, 50% in their differences, and 85% of those with the right sign). Its mean signed error is -9.8%, and its largest is 3.71 Å². Its differences between related molecules are 38% off, and 10 of the 11 that are clearly not zero have the right sign. On those 13, BEB on G₀W₀'s levels is off by 22.7%, and misses the limits too. On 7 more (alcohols, oxides of nitrogen and C2H2), which are too few to judge, the two are off by 12.5% and 20.6%, or 16.1% and 19.5% with a rough value for SiMe4.", "The rates, and the cross sections away from the peak, aren't checked.", "On 240 measured photoelectron bands up to 20 eV, of 50 small closed-shell molecules with no metal (matched in order), G₀W₀ is off by a mean of 0.24 eV (1.6%) and at most 1.0 eV, which passes the limit of 3% that was set beforehand. On 58 measured first bands of closed shells, many with heavy atoms, G₀W₀ is off by a mean of 0.15 eV (1.3%) and at most 0.5 eV, which passes the limit of 3% that was set beforehand. Radicals' aren't checked.", "On 16 measured polarisabilities (of hydrides, halides, three metallocenes and OsO4), ωB97M-V is off by a mean of 0.31 Å³ (3.6%), which passes the limit of 6% that was set beforehand, as do its trends. It had no case like this one, so this counts as unchecked."], "vertical_ionisation_energy_eV": {"ωB97M-V": 9.56, "PBE0-D3(BJ)": 9.29, "r²SCAN-D4": 9.15, "B2GP-PLYP-D3(BJ)": 9.41, "CCSD(T)": 9.53}, "Hartree–Fock_orbitals_[binding_eV,kinetic_eV,electrons]": [[10.0, 14.7, 2, "moved to the ionisation energy"], [10.4, 13.4, 2], [11.0, 13.8, 2], [11.3, 14.2, 2], [11.8, 21.1, 2], [14.2, 20.8, 2], [14.9, 19.5, 4], [18.2, 24.6, 2], [24.8, 11.1, 2], [25.9, 12.0, 2], [31.2, 15.8, 2], [211.2, 297.0, 2]], "BEB_cross_section_Å²": {"10 eV": 0.095, "12 eV": 1.12, "15 eV": 3.5, "20 eV": 7.32, "30 eV": 11.7, "50 eV": 14.5, "70 eV": 14.5, "100 eV": 13.4, "200 eV": 9.92, "500 eV": 5.5, "1000 eV": 3.26}, "its_peak": {"eV": 59, "Å²": 14.6}, "BEB_rate_coefficient_for_Maxwellian_electrons_m³_per_s": {"kT = 2 eV": {"value": 5.8e-16, "with_the_methods'_highest_and_lowest_ionisation_energies": [5.8e-16, 6.5e-16]}, "kT = 3 eV": {"value": 4.5e-15, "with_the_methods'_highest_and_lowest_ionisation_energies": [4.5e-15, 4.8e-15]}, "kT = 5 eV": {"value": 2.6e-14, "with_the_methods'_highest_and_lowest_ionisation_energies": [2.6e-14, 2.8e-14]}, "kT = 10 eV": {"value": 1.2e-13, "with_the_methods'_highest_and_lowest_ionisation_energies": [1.2e-13, 1.3e-13]}}, "on_G₀W₀'s_levels": {"G₀W₀_levels_[binding_eV,kinetic_eV,electrons,make-up]": [[9.7, 15.1, 2, "97% I 5p"], [10.1, 13.6, 2, "100% I 5p"], [10.6, 14.1, 2, "93% I 5p"], [10.9, 15.4, 2, "72% I 5p, 20% Cl 3p"], [11.3, 21.8, 2, "49% Cl 3p, 43% I 5p"], [13.4, 20.2, 2, "69% Cl 3p, 21% B 2p"], [13.9, 18.9, 2, "44% Cl 3p, 29% I 5p"], [14.0, 20.0, 2, "43% I 5p, 25% Cl 3p"], [16.8, 25.1, 2, "45% Cl 3p"], [21.5, 11.3, 2, "78% I 5s, 21% B 2p"], [22.3, 12.1, 2, "71% I 5s"], [26.4, 16.0, 2, "72% Cl 3s"], [190.4, 296.6, 2, "100% B 1s", "DFT's"]], "BEB_cross_section_Å²": {"10 eV": 0.0552, "12 eV": 1.36, "15 eV": 4.05, "20 eV": 8.12, "30 eV": 12.9, "50 eV": 15.8, "70 eV": 15.7, "100 eV": 14.5, "200 eV": 10.6, "500 eV": 5.88, "1000 eV": 3.47}, "its_peak": {"eV": 58, "Å²": 15.9}, "BEB_rate_coefficient_for_Maxwellian_electrons_m³_per_s": {"kT = 2 eV": 6.6e-16, "kT = 3 eV": 5e-15, "kT = 5 eV": 3e-14, "kT = 10 eV": 1.3e-13}, "agreement": "Its first level, at 9.73 eV, is within 1% of ωB97M-V's vertical ionisation energy without its spin–orbit shift. Its peak is 9% above that on Hartree–Fock's levels, and its rate at kT = 3 eV is 13% above theirs."}, "in_ωB97M-V": {"dipole_moment_D": 0.09, "mean_polarisability_Å³": 14.5}, "atoms_in_ωB97X-D3(BJ)_Å": "B 0.000 0.000 0.000; Cl 0.362 1.022 -1.349; I 1.449 -0.333 1.487; I -1.891 -0.906 0.157", "run_times": ["ωB97X-D3(BJ) relaxations of a neutral species, with its vibrations, and its single points in four functionals and with spin–orbit coupling, and its ions at that structure, its Hartree–Fock orbitals and its dipole in small fields, in PySCF (4 atoms): 346 s on 4 vCPUs (AMD EPYC).", "ωB97X-D3(BJ) single points of a neutral and its cation, with the neutral's Hartree–Fock orbitals and G0W0 levels, in PySCF (4 atoms): 63 s on 4 vCPUs (AMD EPYC)."]}